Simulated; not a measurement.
{"formula": "RaCdGe", "space_group": "P6_3/mmc", "property": "band gap", "method": {"name": "HSE06, without phonons or spin–orbit coupling, but for the values that name the coupling", "program": "dft", "known_error": "In our tests HSE06 closed several narrow gaps, of up to 0.3 eV, and an optical one of 0.75 eV. A zero can also be false where the real crystal has a lower symmetry."}, "notes": ["The remaining notes are on the crystal's structure and ground state.", "Rough estimates, from structures that learned potentials relaxed, put some other structures of this formula higher, and DFT didn't calculate them.", "Nearly all the compounds of Ra from which the hull is built are copies of like elements' compounds, so a missing competing phase is likelier than usual."], "values": {"band_gap_eV": 0.0, "band_gap_with_spin_orbit_eV": 0.0}, "structure": {"cell": {"a": 4.745, "c": 10.05}, "sites": [["Ra", "2a", 0, 0, 0], ["Cd", "2c", "1/3", "2/3", 0.25], ["Ge", "2d", "1/3", "2/3", 0.75]], "relaxed_in": "r²SCAN", "starting_structure": "a guess, made by putting other elements into another crystal's structure, with its cell estimated from like compounds, by learned potentials and a fit to DFT's volumes"}, "ground_state": {"method": "r²SCAN", "program": "dft", "energy_above_hull_meV_per_atom": 0, "band_gap_eV": 0.0, "band_gap_with_spin_orbit_eV": 0.0, "magnetic_order": "none"}, "notes_on_the_results": {"notes": ["The valence and conduction bands overlap, by at least 0.26 eV.", "When HSE06 is made self-consistent with spin–orbit coupling, any gap is still under 0.05 eV."]}, "run_times": {"this_property": ["HSE06 single point with band energies (6 atoms, 108 k-points, bands at 3 k-points): 28 s on 16 vCPUs (Intel Xeon).", "HSE06+SOC single point with band energies (6 atoms, 108 k-points, bands at 1 k-point): 78 min on 32 vCPUs (Intel Xeon).", "Together these used 42 vCPU-hours."]}}